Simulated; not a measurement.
{"formula": "La2MoO6", "space_group": "C2/c", "property": "relaxed structure and formation energy", "method": {"name": "r²SCAN", "program": "dft", "known_error": "On oxides and halides in our tests, it missed measured formation enthalpies by 0.07 eV per atom and volumes by 1% on average. Its competing phases and elements may have used any of our builds. Put on one zero, their energies agreed within 0.13 meV per atom in nine of ten, but about one magnetic run in fifty ended in another state."}, "notes": ["A learned potential took the relaxation's first steps, and DFT finished it. No distortion of lower symmetry was looked for, except any that an order of spins or orbitals brings, so the crystal may be unstable against one.", "The hull is built from a list of measured and predicted phases of these elements, in the same method. Most of those were relaxed by a learned potential and then loosely by DFT, which in a few left the potential's cell as it was.", "In our tests the cohesive energies of 22 transition metals missed by 0.4 eV per atom on average, and a compound carries its elements' errors in proportion.", "A label such as La1 counts that element's sites, in the structure's order.", "The formation energy is relative to double hcp La, bcc Mo and O₂ molecules.", "The gap in r²SCAN is typically 20 to 30% too narrow, by our tests."], "values": {"formation_energy_eV_per_atom": -3.178, "energy_above_hull_meV_per_atom": 0, "cohesive_energy_eV_per_atom": 6.57, "band_gap_eV": 2.74, "gap_is_direct": false, "least_direct_gap_eV": 2.78, "density_g_per_cm3": 5.87, "volume_Å3_per_atom": 14.77, "magnetic_order": "none", "dimensions_of_bonding": 3, "is_polar": false, "nearest_neighbours_Å": {"Mo–O": 1.79, "La–O": 2.31}, "neighbours": {"La1": "8 O (6 at 2.39 to 2.52 and 2 at 2.82 Å) [distorted LaO₈ cube]", "La2 and La3": "8 O at 2.31 to 2.84 Å", "Mo": "5 O (4 at 1.79 to 1.82 and 1 at 2.23 Å) [distorted MoO₅ trigonal bipyramid]", "O1": "1 Mo at 2.23 Å and 3 La (1 at 2.32, 1 at 2.42 and 1 at 2.44 Å)", "O2, O5 and O6": "1 Mo at 1.79 to 1.82 Å and 2 La at 2.54 to 2.73 Å", "O3": "4 La (1 at 2.31, 2 at 2.39 and 1 at 2.52 Å)", "O4": "1 Mo at 1.81 Å and 3 La (1 at 2.65, 1 at 2.82 and 1 at 2.84 Å)"}, "shortest_distances_of_other_pairs_Å": {"La–Mo": 3.56, "La–La": 3.86}, "lowest_mixture_of_other_formulas": [{"formula": "La2Mo2O9", "space_group": "P-1", "share_of_atoms": 0.578, "formation_energy_eV_per_atom": -2.894, "structure_is_by_analogy": true}, {"formula": "La6MoO12", "space_group": "R-3", "share_of_atoms": 0.422, "formation_energy_eV_per_atom": -3.437, "structure_is_from": "Alexandria"}], "energy_above_that_mixture_meV_per_atom": -55}, "measured": ["Measured on La2MoO6 (I-42m): band gap 3.65 eV (powder, absorption edge from reflection spectrum).", "Measured on La2MoO6 (I-42m): volume 14.85 Å³/atom (diffraction)."], "structure": {"cell": {"a": 17.03, "b": 11.637, "c": 5.641, "beta": 107.99}, "sites": [["La", "4e", 0, 0.1132, 0.25], ["La", "4e", 0, 0.6324, 0.25], ["La", "8f", 0.1722, 0.1166, 0.8853], ["Mo", "8f", 0.1533, 0.3561, 0.4414], ["O", "8f", 0.0753, 0.2402, 0.5894], ["O", "8f", 0.0823, 0.4619, 0.4818], ["O", "8f", 0.0932, 0.0144, 0.0785], ["O", "8f", 0.1075, 0.2784, 0.1528], ["O", "8f", 0.2262, 0.2987, 0.7243], ["O", "8f", 0.2284, 0.4432, 0.3626]], "relaxed_in": "r²SCAN", "before_relaxation": {"source": "a guess, made by putting other elements into another crystal's structure, and relaxing or resizing it with learned potentials", "space_group": "C2/c", "cell": {"a": 17.056, "b": 11.64, "c": 5.646, "beta": 108.08}, "sites": [["La", "4e", 0, 0.1149, 0.25], ["La", "4e", 0, 0.6321, 0.25], ["La", "8f", 0.1704, 0.1173, 0.8868], ["Mo", "8f", 0.1555, 0.3587, 0.4393], ["O", "8f", 0.0741, 0.2397, 0.5914], ["O", "8f", 0.0837, 0.4625, 0.4818], ["O", "8f", 0.0927, 0.0148, 0.0814], ["O", "8f", 0.1087, 0.2794, 0.1542], ["O", "8f", 0.2265, 0.2986, 0.7199], ["O", "8f", 0.2303, 0.4452, 0.3593]]}}, "notes_on_the_results": {"notes": ["Through its 8 O, La1 shares edges with 10 La and 2 Mo. Through its 8 O, La2 shares edges with 6 La and 2 Mo, and corners with 4 Mo. Through its 8 O, La3 shares edges with 7 La and 1 Mo, and corners with 4 Mo. Through its 5 O, Mo shares edges with 3 La, and corners with 6 La.", "Another structure of this formula, one from the Materials Project in space group I4_1/acd, lies 2 meV per atom below the crystal, which counts as a tie, and its volume is about 2% larger.", "The relaxed crystal is itself among the listed phases, one built by analogy with a form of Pr₂MoO₆.", "No moments survive from a start with parallel spins.", "The band gap is indirect, from Γ to the zone-boundary point k = (0.5, 0.5, −0.5). The least direct gap lies at the zone-boundary point k = (1, 0, 0). Here k is in the reciprocal axes of the conventional cell."]}, "run_times": {"relaxation_and_ground_state": ["The learned potential PET-MAD, first guess at the structure, which DFT may not use (36 atoms): 23 s on 4 vCPUs (AMD EPYC).", "r²SCAN single point, 2 runs (36 atoms): 16 s (24 k-points, spin-polarised) and 19 s (75 k-points) on 16 vCPUs (AMD EPYC).", "r²SCAN relaxation (36 atoms, 24 k-points, 7 steps): 17 s on 16 vCPUs (AMD EPYC).", "r²SCAN single point with band energies, 3 runs (36 atoms, 24 k-points): from 13 s (bands at 15 k-points) to 32 s (bands at 53 k-points) on 16 vCPUs (AMD EPYC), summing to 70 s.", "Together these used 34 vCPU-minutes."]}}